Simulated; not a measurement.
{"formula": "MnC6O6N2H6S2F6", "space_group": "P-1", "property": "orbital make-up of the electronic states", "method": {"name": "r²SCAN+U+rVV10 (U = 1.7 eV on Mn), with Löwdin's projections of the states", "program": "our DFT code", "known_error": "In our tests on eleven compounds of Cr to Ni, VASP's U, which acts on other orbitals than our DFT code's, gave the d states 1 to 9 points more of the valence edge, in one made the lowest empty state another band's, and moved the d states' centre up by up to 0.4 eV and the anion's p down by up to 0.6 in the five where those were compared, while another choice of orbitals often changes a share by 10 to 60% of itself."}, "notes": ["Our DFT code projects the states on free atoms' orbitals, made orthogonal by Löwdin's method, and our own script averages over energy, so counts and shares are approximate.", "A shell's centre is the mean energy of the middle 80% of its filled states, over all its element's atoms, and its marks are the means around their 10% and 90% points. Its count includes its share of the bonds, so a formally empty shell has one too.", "What a shell has below the lowest energy that is counted, as in the 2s bands of N, O and F, is left out, so its count can be short.", "Energies are from the valence-band top, and states are counted down to −12 eV. A shell may have gaps between its marks, so its centre is a mean and needn't be a level. Weight in a distant band can pull a mark far out, and the centre too.", "The U lowers the filled states of the shell that it acts on and raises the empty ones, so these figures depend on its size.", "The shares of the highest filled and the lowest empty state are means over any states that are degenerate with them. Those within 0.3 eV can differ, since a flatter band nearby can outweigh that state.", "The rest of the states lies in shells that aren't named, such as most elements' outer s, or in no orbital, as between the atoms. Most metals' empty p shells aren't projected on, so their neighbours' counts and shares take in part of that weight.", "The remaining notes are on the crystal's structure and ground state.", "In our tests on oxides of divalent Mn or Ni, the gap in r²SCAN with a U was mostly too narrow, by up to 1.8 eV.", "r²SCAN+U+rVV10 can choose the wrong magnetic order, or give one to a crystal that really has none."], "caution": "The crystal's structure or ground state is in some doubt; see the notes after the results.", "structure": {"cell": {"a": 5.145, "b": 8.052, "c": 8.823, "alpha": 77.67, "beta": 75.42, "gamma": 75.4}, "sites": [["Mn", "1a", 0, 0, 0], ["C", "2i", 0.0794, 0.2991, 0.1617], ["C", "2i", 0.2306, 0.4123, 0.1906], ["C", "2i", 0.4168, 0.7813, 0.4259], ["O", "2i", 0.2153, 0.8246, 0.1738], ["O", "2i", 0.3384, 0.3712, 0.8206], ["O", "2i", 0.3844, 0.0547, 0.8488], ["N", "2i", 0.0358, 0.7924, 0.8665], ["H", "2i", 0.1272, 0.4651, 0.2993], ["H", "2i", 0.2414, 0.5197, 0.0921], ["H", "2i", 0.4376, 0.3401, 0.2001], ["S", "2i", 0.4883, 0.7941, 0.2088], ["F", "2i", 0.2755, 0.932, 0.4694], ["F", "2i", 0.2726, 0.6584, 0.4963], ["F", "2i", 0.3458, 0.2608, 0.5255]], "relaxed_in": "r²SCAN+U+rVV10 (U = 1.7 eV on Mn)", "starting_structure": "a measured one from the Crystallography Open Database"}, "values": {"filled_shells": {"Mn 3d": {"electrons_per_atom": 5.1, "centre_eV": -1.86, "lower_mark_eV": -4.9, "upper_mark_eV": -0.1}, "C 2p": {"electrons_per_atom": 2.3, "centre_eV": -5.62, "lower_mark_eV": -9.5, "upper_mark_eV": -2.5}, "O 2p": {"electrons_per_atom": 4.9, "centre_eV": -3.7, "lower_mark_eV": -7.4, "upper_mark_eV": -1.5}, "N 2p": {"electrons_per_atom": 3.7, "centre_eV": -3.75, "lower_mark_eV": -6.0, "upper_mark_eV": -2.4}, "H 1s": {"electrons_per_atom": 0.6, "centre_eV": -5.23, "lower_mark_eV": -7.2, "upper_mark_eV": -2.7}, "S 3p": {"electrons_per_atom": 1.4, "centre_eV": -6.76, "lower_mark_eV": -9.8, "upper_mark_eV": -4.4}, "F 2p": {"electrons_per_atom": 5.1, "centre_eV": -6.19, "lower_mark_eV": -9.7, "upper_mark_eV": -4.2}}, "shares_within_0.3_eV_of_the_valence_band_top_percent": {"Mn 3d": 58, "O 2p": 22, "N 2p": 6, "C 2p": 4, "F 2p": 1, "the rest": 8}, "shares_within_0.3_eV_of_the_conduction_band_bottom_percent": {"Mn 3d": 44, "C 2p": 29, "N 2p": 14, "H 1s": 6, "O 2p": 1, "S 3p": 1, "the rest": 5}, "shares_of_the_highest_filled_state_percent": {"Mn 3d": 50, "O 2p": 40, "C 2p": 2, "F 2p": 2, "the rest": 5}, "shares_of_the_lowest_empty_state_percent": {"Mn 3d": 35, "C 2p": 34, "N 2p": 15, "H 1s": 9, "the rest": 6}, "other_spins_edge_below_the_valence_band_top_eV": 1.26, "other_spins_edge_above_the_conduction_band_bottom_eV": 0.5, "top_and_bottom_have_opposite_spins": true}, "ground_state": {"method": "r²SCAN+U+rVV10", "program": "our DFT code", "energy_above_hull_meV_per_atom": 286, "magnetic_order": "ferromagnetic", "kind_of_order_is_decided_in_this_method": false}, "notes_on_the_results": {"notes": ["The remaining notes are on the crystal's structure and ground state.", "The crystal's relaxation moved far from the starting structure.", "Its volume ends 9% smaller and its cell's c ends 10% shorter than in the measured structure from which it began. The calculation leaves out thermal and zero-point expansion.", "The magnetic order is undecided, since the lowest states are too close to rank with confidence.", "The gap depends on the order: in r²SCAN+U+rVV10 and on the same k-points, another state, with opposed spins and no net moment, has a gap that is 0.16 eV wider."]}, "run_times": {"this_property": ["Our DFT code, r²SCAN+U+rVV10 single point with density of states (29 atoms, 60 k-points, 672-point k-mesh for the density of states, spin-polarised): 3.6 min on 16 vCPUs (AMD EPYC)."]}}